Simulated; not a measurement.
{"formula": "Mg3In2Sn6", "space_group": "P-1", "property": "Mössbauer parameters", "of": {"nucleus": "119Sn"}, "method": {"name": "r²SCAN", "program": "dft", "known_error": "In our tests its isomer shifts missed 27 measured ones by 0.12 mm/s on average, and its splittings were typically a quarter off, and too large for tin(II)."}, "notes": ["The parameters are for atoms at rest. Velocities are for the γ ray of 23.87 keV. The splitting has the sign of eQVzz, for the excited level's tabulated quadrupole moment Q of −132 mb (Stone, IAEA, INDC(NDS)-0833, 2021). A site's number counts its element's sites in the structure's order.", "The isomer shift is against CaSnO₃ or SnO₂, from the density at the nucleus by a straight line that is fitted to the measured shifts of 27 sites. How well it ranks similar crystals hasn't been tested.", "Spin–orbit coupling is left out, which can move the gradients at and beside In and Sn. In our tests it moved some heavy elements' by next to nothing, and Bi's in Bi₂Se₃ by over half.", "Where the asymmetry is near 1, the signs and Vzz's axis say little.", "The remaining notes are on the crystal's structure and ground state.", "r²SCAN puts grey tin, the reference for Sn, about 0.1 eV per atom too far below white tin, the metal (against the real difference in Mehl et al., arXiv:2010.07168). So a metal's formation energy can be about 0.1 eV too high for each Sn atom, as our fit to measured intermetallics also finds, with a wide scatter. That changes its energy above the hull only where elemental Sn is a competing phase."], "caution": "The crystal's structure or ground state is in some doubt; see the notes after the results.", "values": {"sites": {"Sn1": {"isomer_shift_mm_per_s": 2.67, "quadrupole_splitting_mm_per_s": -0.42, "Vzz_1e21_V_per_m2": 4.49, "asymmetry": 0.86, "Vzz_axis": "towards a neighbouring Sn"}, "Sn2": {"isomer_shift_mm_per_s": 2.67, "quadrupole_splitting_mm_per_s": -0.72, "Vzz_1e21_V_per_m2": 8.39, "asymmetry": 0.42, "Vzz_axis": "at 81° to its shortest bond (to Mg)"}, "Sn3": {"isomer_shift_mm_per_s": 2.65, "quadrupole_splitting_mm_per_s": 0.74, "Vzz_1e21_V_per_m2": -8.79, "asymmetry": 0.27, "Vzz_axis": "at 19° to its shortest bond (to Mg)"}}, "mean_isomer_shift_mm_per_s": 2.66}, "structure": {"cell": {"a": 5.666, "b": 5.734, "c": 8.952, "alpha": 99.82, "beta": 87.08, "gamma": 101.35}, "sites": [["Mg", "1a", 0, 0, 0], ["Mg", "2i", 0.1989, 0.097, 0.3751], ["In", "2i", 0.1556, 0.5583, 0.1605], ["Sn", "2i", 0.2628, 0.6476, 0.524], ["Sn", "2i", 0.2999, 0.191, 0.7215], ["Sn", "2i", 0.4309, 0.7667, 0.8685]], "relaxed_in": "r²SCAN", "starting_structure": "a calculated one from the Alexandria database"}, "ground_state": {"method": "r²SCAN", "program": "dft", "energy_above_hull_meV_per_atom": 153, "magnetic_order": "none"}, "notes_on_the_results": {"notes": ["At Sn1, a coarser mesh of k-points changes the quadrupole splitting by 0.02 mm/s.", "By Löwdin's projections, Sn1's valence shell holds 1.69 s and 2.72 p electrons, of which the p orbital along the axis of Vzz holds 0.83 electrons, and the two across it 0.94 each on average; Sn2's valence shell holds 1.67 s and 2.76 p electrons, of which the p orbital along the axis of Vzz holds 0.78 electrons, and the two across it 0.99 each on average; Sn3's valence shell holds 1.64 s and 2.71 p electrons, of which the p orbital along the axis of Vzz holds 1.05 electrons, and the two across it 0.83 each on average. These counts move charge from anions to cations, so they compare only between sites with like neighbours, and to about 0.03 electron. In our tests such counts followed large changes of a gradient, but not always those of about 10%. In a few test crystals an s electron was worth about +3.6 mm/s of shift, and a p electron −0.4.", "The remaining notes are on the crystal's structure and ground state.", "The crystal's relaxation moved far from the starting structure."]}, "run_times": {"this_property": ["r²SCAN single point with electric field gradients, 2 runs (11 atoms): 19 s (336 k-points) and 38 s (726 k-points) on 16 vCPUs (AMD EPYC).", "r²SCAN single point (11 atoms, 336 k-points): 33 s on 16 vCPUs (AMD EPYC).", "Together these used 24 vCPU-minutes."]}}